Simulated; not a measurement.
{"formula": "C14H14AgClN4O4", "space_group": "P-1", "property": "electric field gradients and quadrupole couplings", "method": {"name": "r²SCAN+rVV10", "program": "dft", "known_error": "In our tests on 74 crystals, 83 quadrupole couplings of various elements lay typically 10% from the measured ones, and within 25% four times in five, though small ones can be far off."}, "notes": ["The gradients are for atoms at rest. Vzz is the tensor's principal value of largest size. A coupling is the size of eQVzz/h, for the isotope's tabulated quadrupole moment Q (Stone, IAEA, INDC(NDS)-0833, 2021). A site's number counts its element's sites in the structure's order.", "Our tests had no ²H, and no ¹⁴N in a molecule. Where water or a CH₃, NH₃ or NH₄ group turns, a measured coupling is an average, and can be far smaller.", "The remaining notes are on the crystal's structure and ground state.", "r²SCAN+rVV10 puts Cu's and Ag's filled d levels too high, so such a compound's gap is typically 0.6 to 1.1 eV too narrow, and can close."], "caution": "The crystal's structure or ground state is in some doubt; see the notes after the results.", "structure": {"cell": {"a": 7.784, "b": 8.244, "c": 12.429, "alpha": 98.61, "beta": 93.68, "gamma": 109.94}, "sites": [["Ag", "2i", 0.1068, 0.3987, 0.053], ["C", "2i", 0.1101, 0.6466, 0.7513], ["C", "2i", 0.1547, 0.9073, 0.8402], ["C", "2i", 0.166, 0.2416, 0.462], ["C", "2i", 0.1775, 0.415, 0.4886], ["C", "2i", 0.2583, 0.9274, 0.7553], ["C", "2i", 0.2817, 0.1835, 0.5228], ["C", "2i", 0.3001, 0.5319, 0.576], ["C", "2i", 0.3051, 0.7182, 0.5987], ["C", "2i", 0.3512, 0.4774, 0.8679], ["C", "2i", 0.4088, 0.2999, 0.6078], ["C", "2i", 0.419, 0.4734, 0.636], ["C", "2i", 0.4231, 0.7114, 0.9926], ["C", "2i", 0.4397, 0.4079, 0.2712], ["C", "2i", 0.4696, 0.2445, 0.0888], ["O", "2i", 0.0122, 0.8045, 0.2955], ["O", "2i", 0.1156, 0.8628, 0.1246], ["O", "2i", 0.2248, 0.6838, 0.2221], ["O", "2i", 0.32, 0.9882, 0.2888], ["N", "2i", 0.0632, 0.7312, 0.8371], ["N", "2i", 0.2292, 0.7608, 0.7], ["N", "2i", 0.3116, 0.5376, 0.9646], ["N", "2i", 0.4819, 0.6059, 0.8326], ["H", "2i", 0.0633, 0.5061, 0.7258], ["H", "2i", 0.0701, 0.1525, 0.3936], ["H", "2i", 0.1391, 1.0061, 0.902], ["H", "2i", 0.0923, 0.4634, 0.4395], ["H", "2i", 0.275, 0.0489, 0.5018], ["H", "2i", 0.2254, 0.7402, 0.5302], ["H", "2i", 0.2839, 0.347, 0.8207], ["H", "2i", 0.3499, 0.0418, 0.7299], ["H", "2i", 0.3281, 0.4582, 0.2602], ["H", "2i", 0.3802, 0.2746, 0.2866], ["H", "2i", 0.3672, 0.123, 0.0994], ["H", "2i", 0.4167, 0.7918, 0.0678], ["H", "2i", 0.4454, 0.8117, 0.6066], ["H", "2i", 0.5061, 0.2586, 0.6526], ["Cl", "2i", 0.1668, 0.8352, 0.2329]], "relaxed_in": "r²SCAN+rVV10", "starting_structure": "a measured one from the Crystallography Open Database"}, "values": {"sites": {"Ag": {"Vzz_1e21_V_per_m2": -24.6, "asymmetry": 0.27}, "C1": {"Vzz_1e21_V_per_m2": -2.01, "asymmetry": 0.24}, "C2": {"Vzz_1e21_V_per_m2": -2.09, "asymmetry": 0.04}, "C3": {"Vzz_1e21_V_per_m2": 3.15, "asymmetry": 0.07}, "C4": {"Vzz_1e21_V_per_m2": 2.86, "asymmetry": 0.23}, "C5": {"Vzz_1e21_V_per_m2": -2.33, "asymmetry": 0.73}, "C6": {"Vzz_1e21_V_per_m2": 3.13, "asymmetry": 0.13}, "C7": {"Vzz_1e21_V_per_m2": 2.17, "asymmetry": 0.72}, "C8": {"Vzz_1e21_V_per_m2": 3.61, "asymmetry": 0.39}, "C9": {"Vzz_1e21_V_per_m2": -1.81, "asymmetry": 0.28}, "C10": {"Vzz_1e21_V_per_m2": 2.96, "asymmetry": 0.16}, "C11": {"Vzz_1e21_V_per_m2": 2.31, "asymmetry": 0.58}, "C12": {"Vzz_1e21_V_per_m2": -2.12, "asymmetry": 0.04}, "C13": {"Vzz_1e21_V_per_m2": 3.72, "asymmetry": 0.4}, "C14": {"Vzz_1e21_V_per_m2": -2.47, "asymmetry": 0.55}, "O1": {"Vzz_1e21_V_per_m2": 19.4, "asymmetry": 0.01, "isotope": "17O", "quadrupole_coupling_size_MHz": 12.0, "highest_NQR_line_MHz": 3.6}, "O2": {"Vzz_1e21_V_per_m2": 19.7, "asymmetry": 0.04, "isotope": "17O", "quadrupole_coupling_size_MHz": 12.2, "highest_NQR_line_MHz": 3.65}, "O3": {"Vzz_1e21_V_per_m2": 19.7, "asymmetry": 0.03, "isotope": "17O", "quadrupole_coupling_size_MHz": 12.2, "highest_NQR_line_MHz": 3.66}, "O4": {"Vzz_1e21_V_per_m2": 19.6, "asymmetry": 0.02, "isotope": "17O", "quadrupole_coupling_size_MHz": 12.1, "highest_NQR_line_MHz": 3.64}, "N1": {"Vzz_1e21_V_per_m2": -4.39, "asymmetry": 0.57, "isotope": "14N", "quadrupole_coupling_size_MHz": 2.17, "highest_NQR_line_MHz": 1.94}, "N2": {"Vzz_1e21_V_per_m2": -4.91, "asymmetry": 0.21, "isotope": "14N", "quadrupole_coupling_size_MHz": 2.43, "highest_NQR_line_MHz": 1.95}, "N3": {"Vzz_1e21_V_per_m2": -4.22, "asymmetry": 0.63, "isotope": "14N", "quadrupole_coupling_size_MHz": 2.08, "highest_NQR_line_MHz": 1.89}, "N4": {"Vzz_1e21_V_per_m2": -4.74, "asymmetry": 0.16, "isotope": "14N", "quadrupole_coupling_size_MHz": 2.34, "highest_NQR_line_MHz": 1.85}, "H1": {"Vzz_1e21_V_per_m2": 2.81, "asymmetry": 0.1, "isotope": "2H", "quadrupole_coupling_size_MHz": 0.194, "highest_NQR_line_MHz": 0.15}, "H2": {"Vzz_1e21_V_per_m2": 2.82, "asymmetry": 0.05, "isotope": "2H", "quadrupole_coupling_size_MHz": 0.195, "highest_NQR_line_MHz": 0.149}, "H3": {"Vzz_1e21_V_per_m2": 2.96, "asymmetry": 0.1, "isotope": "2H", "quadrupole_coupling_size_MHz": 0.205, "highest_NQR_line_MHz": 0.159}, "H4": {"Vzz_1e21_V_per_m2": 2.88, "asymmetry": 0.07, "isotope": "2H", "quadrupole_coupling_size_MHz": 0.199, "highest_NQR_line_MHz": 0.153}, "H5": {"Vzz_1e21_V_per_m2": 2.9, "asymmetry": 0.05, "isotope": "2H", "quadrupole_coupling_size_MHz": 0.201, "highest_NQR_line_MHz": 0.153}, "H6": {"Vzz_1e21_V_per_m2": 2.63, "asymmetry": 0.05, "isotope": "2H", "quadrupole_coupling_size_MHz": 0.182, "highest_NQR_line_MHz": 0.139}, "H7": {"Vzz_1e21_V_per_m2": 2.87, "asymmetry": 0.11, "isotope": "2H", "quadrupole_coupling_size_MHz": 0.198, "highest_NQR_line_MHz": 0.154}, "H8": {"Vzz_1e21_V_per_m2": 3.02, "asymmetry": 0.11, "isotope": "2H", "quadrupole_coupling_size_MHz": 0.208, "highest_NQR_line_MHz": 0.162}, "H9": {"Vzz_1e21_V_per_m2": 2.63, "asymmetry": 0.06, "isotope": "2H", "quadrupole_coupling_size_MHz": 0.182, "highest_NQR_line_MHz": 0.139}, "H10": {"Vzz_1e21_V_per_m2": 2.61, "asymmetry": 0.06, "isotope": "2H", "quadrupole_coupling_size_MHz": 0.18, "highest_NQR_line_MHz": 0.138}, "H11": {"Vzz_1e21_V_per_m2": 2.86, "asymmetry": 0.1, "isotope": "2H", "quadrupole_coupling_size_MHz": 0.198, "highest_NQR_line_MHz": 0.154}, "H12": {"Vzz_1e21_V_per_m2": 2.98, "asymmetry": 0.08, "isotope": "2H", "quadrupole_coupling_size_MHz": 0.206, "highest_NQR_line_MHz": 0.159}, "H13": {"Vzz_1e21_V_per_m2": 2.64, "asymmetry": 0.05, "isotope": "2H", "quadrupole_coupling_size_MHz": 0.182, "highest_NQR_line_MHz": 0.139}, "H14": {"Vzz_1e21_V_per_m2": 2.76, "asymmetry": 0.06, "isotope": "2H", "quadrupole_coupling_size_MHz": 0.191, "highest_NQR_line_MHz": 0.146}, "Cl": {"Vzz_1e21_V_per_m2": -0.43, "asymmetry": 0.58, "Vzz_axis": "towards a neighbouring O", "isotope": "35Cl", "quadrupole_coupling_size_MHz": 0.858, "highest_NQR_line_MHz": 0.452}}}, "ground_state": {"method": "r²SCAN+rVV10", "program": "dft", "energy_above_hull_meV_per_atom": 457, "magnetic_order": "none"}, "notes_on_the_results": {"notes": ["By Löwdin's projections, Cl's p orbital along the axis of Vzz holds 1.01 electrons, and the two across it 1.01 each on average. These counts move charge from anions to cations, so they compare only between sites with like neighbours, and to about 0.03 electron. In our tests an imbalance of under 0.2 electron followed the gradient poorly.", "The remaining notes are on the crystal's structure and ground state.", "The crystal's relaxation moved far from the starting structure.", "Its volume ends 8% smaller than in the measured structure from which it began. The calculation leaves out thermal and zero-point expansion."]}, "run_times": {"this_property": ["r²SCAN+rVV10 single point with electric field gradients (76 atoms, 60 k-points): 45 s on 16 vCPUs (Intel Xeon).", "r²SCAN+rVV10 single point (76 atoms, 60 k-points): 82 s on 16 vCPUs (Intel Xeon).", "Together these used 34 vCPU-minutes."]}}